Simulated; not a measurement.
{"formula": "Ba3InSe4Br", "space_group": "I4/mcm", "property": "point defect", "of": {"defect": "V on In's site"}, "method": {"name": "DD-RSH-CAM supercell at one k-point, with the atoms held where r²SCAN+rVV10 left them after a search in PBEsol, and corrected for its size", "program": "Our DFT code for the hybrid's energies, with VASP 6.6.1 for the search and the defect's orbitals, our DFT code for the band gap and the permittivities, and pydefect 0.10.1 for the correction", "known_error": "Only four levels of V to Ni in semiconductors were checked, which were 0.5 eV from measured ones on average and up to 1.2. Those checks against measurement, and any on this hybrid's levels in the notes, took its energies from VASP, and weren't repeated with our DFT code's, which are used here."}, "notes": ["Charges from +2 to −4 were calculated, in a supercell of 54 atoms whose images lie 9.7 Å apart. There, at one mean-value k-point, away from Γ, VASP relaxed 37 defect structures with PBEsol, and then, with r²SCAN+rVV10, the best at each charge that the defect held. A relaxation stops, often at its first step in the second functional, once it is predicted to gain under 4 meV more in the first or 8 meV in the second, and that gain is counted. One that runs out of steps may have up to 50 meV left. The size correction (after Kumagai and Oba) uses a static permittivity of 16 to 20 by axis.", "Only the nearest neighbours are listed, so longer bonds may be left out.", "The remaining notes are on the crystal's structure and ground state.", "The gap in r²SCAN+rVV10 is typically 20 to 30% too narrow, by our tests."], "caution": "Some of these results are doubtful; see the notes after them.", "values": {"host_band_gap_eV": 3.72, "stable_charges": [2, 1, 0, -1], "transition_levels": [{"charges": "+2/+1", "above_valence_band_eV": 0.11, "below_conduction_band_eV": 3.62}, {"charges": "+1/0", "above_valence_band_eV": 0.56, "below_conduction_band_eV": 3.16}, {"charges": "0/-1", "above_valence_band_eV": 2.51, "below_conduction_band_eV": 1.21}]}, "structure": {"cell": {"a": 8.663, "c": 14.992}, "sites": [["Ba", "4a", 0, 0, 0.25], ["Ba", "8h", 0.1506, 0.6506, 0], ["In", "4b", 0, 0.5, 0.25], ["Se", "16l", 0.1614, 0.6614, 0.3578], ["Br", "4c", 0, 0, 0]], "relaxed_in": "r²SCAN+rVV10", "starting_structure": "a calculated one from the Open Quantum Materials Database"}, "ground_state": {"method": "r²SCAN+rVV10", "program": "our DFT code", "energy_above_hull_meV_per_atom": 0, "magnetic_order": "none"}, "notes_on_the_results": {"notes": ["VASP then ran DD-RSH-CAM on seven of the defect's structures and on the perfect cell, with the atoms held. Those are the states that were stable in r²SCAN or might become so, with any other spin that lay lowest in PBEsol but that neither of the two could hold, and the hybrid hasn't tested any other charge. The valence-band top is the perfect cell's highest level, moved by r²SCAN's step from its k-point to the true top, and the gap of 3.7 eV is DD-RSH-CAM's by our DFT code. DD-RSH-CAM's share of exact exchange falls from 100% at short range to 19% at long range, which is the inverse of the crystal's electronic permittivity, and is half way between at 0.4 Å. Our DFT code then ran each of VASP's DD-RSH-CAM supercells again, with its own PAW files, starting from VASP's spins, and sought no other spin. The hybrid's energies and forces, the potentials for its size corrections and the perfect cell's levels are all our DFT code's. VASP's runs give only the shapes and heights of the defect's orbitals, which decide whether a state counts, and the atoms' shares of the spin.", "As the Fermi level rises through the gap, the defect's charge goes from +2 to +1, then 0, then −1. (+2/+1) lies 0.11 eV above the valence-band top and 3.62 eV below the conduction-band bottom. (+1/0) lies 0.56 eV above the valence-band top and 3.16 eV below the conduction-band bottom. (0/−1) lies 2.51 eV above the valence-band top and 1.21 eV below the conduction-band bottom.", "Counting from the valence-band top, the study from r²SCAN+rVV10's energies, in HSE06's gap of 3.1 eV, has (+2/+1) at 0.80 eV; (+1/0) at 1.50 eV; (0/−1) at 2.15 eV. That puts (+2/+1) 2.35 eV, (+1/0) 1.65 eV and (0/−1) 1.00 eV below HSE06's conduction-band bottom.", "At a charge of +2, it has 4 Se at 2.28 Å, where In had 4 Se at 2.55 Å. At a charge of +1, with one unpaired electron and 83% of the atoms' spin on one V, it has 4 Se at 2.34 Å, where In had 4 Se at 2.55 Å. At a charge of 0, with two unpaired electrons and 96% of the atoms' spin on one V, it has 4 Se at 2.42 Å, where In had 4 Se at 2.55 Å. At a charge of −1, with three unpaired electrons and 98% of the atoms' spin on one V, it has 4 Se at 2.48 Å, where In had 4 Se at 2.55 Å.", "At a charge of −1, DD-RSH-CAM leaves a force of 0.7 eV/Å, net of any in the perfect cell, on an atom, so that state might gain up to some tenths of an eV by relaxing.", "At a charge of −4 at least one starting structure didn't settle, or rearranged the whole cell, and is left out. Where V has a partly filled d or f shell, its levels are less sure, since its structures and spins come from semilocal functionals, and a hybrid too can misplace such a shell. That near the valence-band top, and at so high a charge, (+2/+1) may not lie in the gap at all, given the error of the correction for the cell's size."]}, "run_times": {"this_property": ["Our DFT code, r²SCAN DFPT permittivity and Born charges with their ground state (18 atoms, 32 k-points, further k-points of its own for the field's response): 26 s on 16 vCPUs (AMD EPYC).", "Our DFT code, RPA@r²SCAN dielectric matrix at one q-point with its ground state (18 atoms, 1 k-point, 2,347 empty bands, 100 eV screening cutoff): 78 s on 16 vCPUs (Intel Xeon).", "Our DFT code, DD-RSH-CAM single point (18 atoms, 16 k-points): 91 s on 16 vCPUs (Intel Xeon).", "Our DFT code, DD-RSH-CAM's screened stand-in single point with band energies (18 atoms, 16 k-points, bands at 2 k-points): 3.4 min on 16 vCPUs (Intel Xeon).", "Our DFT code, r²SCAN single point, 2 runs (18 atoms): 13 s (16 k-points) and 21 s (75 k-points) on 4 vCPUs (AMD EPYC).", "Our DFT code, r²SCAN single point with band energies (18 atoms, 16 k-points, bands at 37 k-points): 15 s on 16 vCPUs (AMD EPYC).", "Our DFT code, r²SCAN single point with band energies, 2 runs (18 atoms, 16 k-points): 19 s (bands at 6 k-points) and 26 s (bands at 13 k-points) on 4 vCPUs (AMD EPYC).", "Our DFT code, HSE06 single point with band energies (18 atoms, 16 k-points, bands at 2 k-points): 2.0 min on 16 vCPUs (Intel Xeon).", "Our DFT code, r²SCAN single point with band energies (18 atoms, 32 k-points, bands at 4 k-points): 9 s on 4 vCPUs (AMD EPYC).", "Our DFT code, r²SCAN DFPT Γ-point phonons, permittivity and Born charges with their ground state (18 atoms, 32 k-points, further k-points of its own for the field's response): 92 s on 16 vCPUs (Intel Xeon).", "pydefect, finite-size charge corrections, 49 runs: 1 to 3 s each on 4 vCPUs, summing to 1.9 min.", "Our DFT code, DD-RSH-CAM single point of a supercell, 8 runs (54 atoms, 1 k-point): from 3.7 min to 70 min (spin-polarised) on 4 vCPUs (Intel Xeon), summing to 3.3 h.", "Its runs, timed or not, include those on the perfect crystal, and the semilocal search for the defect's structures."]}}